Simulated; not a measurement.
{"formula": "Li5SbO4", "space_group": "P2_1/m", "property": "relaxed structure and formation energy", "method": {"name": "r²SCAN", "program": "dft", "known_error": "On oxides and halides in our tests, it missed measured formation enthalpies by 0.07 eV per atom and volumes by 1% on average. Its competing phases and elements may have used any of our builds. Put on one zero, their energies agreed within 0.13 meV per atom in nine of ten, but about one magnetic run in fifty ended in another state."}, "notes": ["A learned potential took the relaxation's first steps, and DFT finished it. No distortion of lower symmetry was looked for, except any that an order of spins or orbitals brings, so the crystal may be unstable against one.", "The values with spin–orbit coupling rest on a further run, with no atom moved. All the others leave it out.", "The hull is built from a list of measured and predicted phases of these elements, in the same method. Most of those were relaxed by a learned potential and then loosely by DFT, which in a few left the potential's cell as it was.", "A label such as Li1 counts that element's sites, in the structure's order.", "The formation energy is relative to bcc Li, rhombohedral Sb and O₂ molecules.", "Our list of phases has no other structure of this formula, so none was compared.", "The gap in r²SCAN is typically 20 to 30% too narrow, by our tests."], "values": {"formation_energy_eV_per_atom": -1.867, "energy_above_hull_meV_per_atom": 72, "cohesive_energy_eV_per_atom": 4.05, "band_gap_eV": 3.35, "gap_is_direct": false, "least_direct_gap_eV": 3.66, "density_g_per_cm3": 3.29, "volume_Å3_per_atom": 11.13, "magnetic_order": "none", "formation_energy_with_spin_orbit_eV_per_atom": -1.864, "band_gap_with_spin_orbit_eV": 3.33, "least_direct_gap_with_spin_orbit_eV": 3.65, "dimensions_of_bonding": 3, "is_polar": false, "nearest_neighbours_Å": {"Li–O": 1.87, "Sb–O": 1.95}, "neighbours": {"Li1": "3 O (1 at 1.87 and 2 at 1.93 Å) [LiO₃, with angles of 98 and 130°]", "Li2": "4 O at 1.94 to 2.07 Å [LiO₄, with angles of 88 to 128°]", "Li3": "3 O (1 at 1.90, 1 at 1.94 and 1 at 1.98 Å) [LiO₃ trigonal plane]", "Sb": "3 O (2 at 1.95 and 1 at 1.99 Å) [SbO₃ trigonal pyramid]", "O1": "5 Li (1 at 1.87, 2 at 1.94 and 2 at 1.98 Å)", "O2": "4 Li (2 at 1.97 and 2 at 2.07 Å) and 1 Sb at 1.99 Å", "O3": "4 Li at 1.90 to 2.02 Å and 1 Sb at 1.95 Å"}, "shortest_distances_of_other_pairs_Å": {"Li–Li": 2.13, "Li–Sb": 2.85}, "lowest_mixture_of_other_formulas": [{"formula": "Li5SbO5", "space_group": "C2/m", "share_of_atoms": 0.66, "formation_energy_eV_per_atom": -2.038, "structure_is_from": "the Materials Project"}, {"formula": "Li2O", "space_group": "Fm-3m", "share_of_atoms": 0.3, "formation_energy_eV_per_atom": -1.982, "structure_is_from": "the Materials Project"}, {"formula": "Sb", "share_of_atoms": 0.04}], "energy_above_that_mixture_meV_per_atom": 72}, "structure": {"cell": {"a": 5.016, "b": 5.92, "c": 7.692, "beta": 102.85}, "sites": [["Li", "2e", 0.171, 0.25, 0.2158], ["Li", "4f", 0.2601, 0.0118, 0.5347], ["Li", "4f", 0.3287, 0.5183, 0.8909], ["Sb", "2e", 0.8298, 0.25, 0.7837], ["O", "2e", 0.3918, 0.25, 0.0491], ["O", "2e", 0.5398, 0.25, 0.5602], ["O", "4f", 0.0176, 0.5025, 0.6993]], "relaxed_in": "r²SCAN", "before_relaxation": {"source": "a calculated one from the Alexandria database", "space_group": "P2_1/m", "cell": {"a": 5.082, "b": 6.014, "c": 7.842, "beta": 102.27}, "sites": [["Li", "2e", 0.168, 0.25, 0.2114], ["Li", "4f", 0.26, 0.0126, 0.5337], ["Li", "4f", 0.3293, 0.5153, 0.8899], ["Sb", "2e", 0.8279, 0.25, 0.7819], ["O", "2e", 0.3956, 0.25, 0.0476], ["O", "2e", 0.5413, 0.25, 0.561], ["O", "4f", 0.0174, 0.503, 0.6995]]}}, "notes_on_the_results": {"notes": ["Through its 3 O, Li1 shares corners with 10 Li (Li–O–Li 89 to 133°) and 2 Sb. Through its 4 O, Li2 shares edges with 2 Li and 1 Sb, and corners with 8 Li (Li–O–Li 89 to 168°) and 2 Sb. Through its 3 O, Li3 shares an edge with 1 Li, and corners with 9 Li (Li–O–Li 89 to 168°) and 1 Sb. Through its 3 O, Sb shares edges with 2 Li, and corners with 8 Li.", "The relaxed crystal is itself among the listed phases, one from Alexandria.", "No moments survive from a start with parallel spins.", "The band gap is indirect, from the zone-boundary point k = (0.5, 0, −0.5) to Γ. The least direct gap lies at a point near k = (0.5, 0.31, 0.01). Here k is in the reciprocal axes of the conventional cell."]}, "run_times": {"relaxation_and_ground_state": ["The learned potential PET-MAD, first guess at the structure, which DFT may not use (20 atoms): 13 s on 4 vCPUs (AMD EPYC).", "r²SCAN single point, 2 runs (20 atoms): 7 s (30 k-points) and 22 s (40 k-points, spin-polarised) on 4 vCPUs (Intel Xeon).", "r²SCAN single point (20 atoms, 200 k-points): 16 s on 16 vCPUs (Intel Xeon).", "r²SCAN relaxation (20 atoms, 40 k-points, 7 steps): 7 s on 16 vCPUs (AMD EPYC).", "r²SCAN single point with band energies (20 atoms, 40 k-points, bands at 99 k-points): 28 s on 16 vCPUs (Intel Xeon).", "r²SCAN single point with band energies, 2 runs (20 atoms, 40 k-points): 14 s (bands at 17 k-points) and 15 s (bands at 36 k-points) on 4 vCPUs (Intel Xeon).", "r²SCAN+SOC single point with band energies (20 atoms, 30 k-points, bands at 14 k-points): 10 s on 16 vCPUs (Intel Xeon).", "Together these used 21 vCPU-minutes."]}}